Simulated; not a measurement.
{"title": "A matched pair for the selective deposition of Ru: Ru(cymene)(chd), with no inhibitor, on Si₃N₄ and on SiO₂", "precursor": "Ru(cymene)(chd) [(1,3-cyclohexadiene)(p-cymene)ruthenium]", "co-reactant": "H₂ [hydrogen]", "series": ["Selective deposition: Ru(cymene)(chd) [(1,3-cyclohexadiene)(p-cymene)ruthenium], with no inhibitor, on two surfaces. The first is each member in turn, and the second is amorphous SiO₂ with 4.1 OH per nm²", "Selective deposition: each precursor, with no inhibitor, on two surfaces. The first is amorphous Si₃N₄ with 4.3 NH₂ and 4.3 NH per nm², and the second is amorphous SiO₂ with 4.1 OH per nm²"], "method": "Plane-wave PAW DFT, on periodic slabs. Learned potentials quenched any glass and proposed the poses and paths, and r²SCAN+rVV10 refined the lowest, so it gives the structures, bond lengths and charges. The other functionals' energies are single points on those structures, with hybrids only where the slab has a gap. A lower pose or path may exist, and only a few sorts of first reaction were searched.", "known_errors": "Such calculations failed our test of whether they predict a measured selectivity. A kinetic rule, which we fixed beforehand, turned their energies into a call of growth on one surface, on the other, or with no selectivity. It was right for 22 of 50 published cases (44%), where always saying “no selectivity” is right for 25. Of the 25 selective cases it got 6 and had 3 backwards, and it called 9 of the other 25 selective. Where all the functionals agreed it was right for 19 of 38. On 24 further cases it got 11, as does that same guess. This tests the slabs, the energies and that rule together, and says nothing of any one energy's accuracy. The simpler comparisons of rates that are given here weren't tested themselves, and neither they nor the methods' agreement should be read as a forecast of whether or where a film grows. Each surface is one small, ideal patch, which is taken to stay as it is. A rate is that of the most reactive site that was found, however scarce, so a face with few such sites can seem as reactive as one with many. Steps, grain boundaries, dirt, later reactions, the precursor's decomposition in the gas and the growth of nuclei are left out, so a ratio of first steps' rates isn't a film's selectivity. This method's transition states missed our check against measurements: r²SCAN+rVV10 put 18 of 19, mostly of small molecules on silicon and metals, lower against the gas than experiments do, and was off by 0.38 eV on average (76% of their mean size, or 3.7 decades in a rate at 250 °C), and rev-vdW-DF2 by 0.30 eV (59%). A second check judged r²SCAN+rVV10's mean errors by pass marks that we fixed beforehand. Its measurements are mostly of small molecules, and its desorptions mostly of weakly bound ones, near 200 K. The 55 free-energy barriers to desorption from metals were 22% off, mostly too high, which passes, but is no better than guessing one value for all (rev-vdW-DF2 was 30% off, mostly too low, and misses). Without Au and Ag r²SCAN+rVV10's error is 32%, which would miss. The 31 on bare oxides and graphite were 18% off, which passes (rev-vdW-DF2 was 29% off, and misses). The 20 prefactors of desorption were 1.5 decades off, mostly too high, which only just passes, but is no better than guessing one value for all. The 16 free-energy barriers to a first reaction on metals were 26% off, mostly too low, which misses (rev-vdW-DF2 was 26% off, mostly too low, and misses). The 14 free-energy barriers to a layer's decomposition on metals were 51% off, mostly too high, which misses, and is no better than guessing one value for all (rev-vdW-DF2 was 50% off, and misses). The worst was four times too high, in a perfect layer that left its fragments no free site, and 3 more layers gave no value. The 10 chances that a precursor reacts at a collision were 4.2 decades off, too high in 8, which misses, and is no better than guessing one value for all (rev-vdW-DF2 was 4.0 decades off, too high in 8, and misses). About half of those references are our estimates from the dose that saturates a face, whereas the calculation is for its best site. The 12 chances that H₂ or CH₄ reacts at a collision with a metal were 1.6 decades off, too high in 12, which passes (rev-vdW-DF2 was 1.0 decades off, too high in 10, and passes). The 43 full layers' densities were 27% off, which misses. On metals the outcome was right for 42 of 43 molecules that react on heating, and 18 of 27 that leave whole, which misses. Another 5 of its slowest cases hadn't ended. No rate was checked for a precursor of Mo, Ru or Hf, on a native oxide, or for any precursor on a layer. The Si₃N₄ slab isn't in its lowest form. The values here count from the slab as it was prepared, unless they say otherwise. The SiO₂ slab isn't in its lowest form. The values here count from the slab as it was prepared, unless they say otherwise.", "definitions": "Energies are electronic ones, in eV, with no zero-point term. A binding energy, a top and a reaction energy count from the surface and the molecule apart, and are negative where they lie lower. A reaction's top is its highest saddle, or what stands in for one, and its products may lie higher still. Its barrier is that top above the whole molecule's bound state, as it's given. No barrier was searched between that state and the gas or a path's start, so the desorption barrier is taken as the binding's size. A reaction's values are those of the site where its path was followed, and its product may lie lower at another. A table of the fastest reaction's rates takes each method's own fastest at each temperature. A star marks what is bound to the surface, and ·H a molecule or ligand that has taken up a hydrogen.", "rates": {"about": "Rates are by transition-state theory, from each named method's energies on r²SCAN+rVV10's structures, with a value for each temperature. The spread is the range of the methods' logarithms. rev-vdW-DF2 and optB88-vdW are close kin, so their agreement shows little. Gases are ideal, with their translation, rigid rotation, symmetry number and spin. Calculated vibrations are r²SCAN+rVV10's harmonic ones, of the whole molecule and of the surface's light atoms that it engages. A small imaginary one counts as real, and any under 50 cm⁻¹ is raised to that. Estimated vibrations come from a rule of ours, which turns a gas's rigid motions into soft vibrations and is fitted to calculated ones, so their prefactors are only typical ones. On 919 calculated states, most of them outside that fit, it misses the free energy's thermal part by 12% on average (about 13-fold in a rate at 280 °C), and by far more with bulky ligands, so it's shifted to match a like calculated state where there is one. Where H₂ meets a precursor's fragment, the estimate for a top or an added product is instead the median of the like calculated ones, which misses those by 7% on average. Every site is taken to cover 0.2 nm², to match the calculated one, to ignore its neighbours and to trap each molecule that strikes it while it's empty. Desorption follows from that by detailed balance. “At once” marks a constant over kT/h, about 10¹³ s⁻¹, where this theory fails and no spread is given. A reaction's rate is how fast an unreacted site is converted for good, if that were its only reaction. A product can fall back until its by-product leaves, or until a further step uses it up, which is assumed to take a second. Only the time that a site spends unreacted is counted, so a rate can exceed that step's. The rate includes the wait for a molecule, so it can't exceed the collisions, and methods that all reach that limit may still differ on the barrier. Tunnelling, other conformers and a weakly bound molecule's free gliding are left out, so the spread isn't the whole error. These are single steps on an ideal face, and not rates of growth.", "celsius": [150, 250, 350], "pressures_Pa": {"precursor": 10, "co-reactant": 100}}, "surfaces": {"Si₃N₄": {"is": "amorphous Si₃N₄ with 4.3 NH₂ and 4.3 NH per nm²", "note": "This is one patch of 1.2 nm² of one glass, whose sites differ from each other and from other patches'. Its top has tetrahedra that share an edge, which may be unusually reactive.", "slab's_band_edges_from_the_vacuum_eV": {"r²SCAN+rVV10": {"highest_filled": -4.53, "lowest_empty": -0.76}, "HSE06-D3(BJ)": {"highest_filled": -5.15, "lowest_empty": -0.75}}}, "SiO₂": {"is": "amorphous SiO₂ with 4.1 OH per nm²", "note": "This is one patch of 1.5 nm² of one glass, whose sites differ from each other and from other patches'. It has strained small rings, and hollows about 5 Å deep.", "slab's_band_edges_from_the_vacuum_eV": {"r²SCAN+rVV10": {"highest_filled": -8.15, "lowest_empty": -1.93}, "HSE06-D3(BJ)": {"highest_filled": -9.09, "lowest_empty": -1.75}}}}, "precursor_on_the_clean_surfaces": {"Si₃N₄": {"cell": "1.16 nm², 105 atoms before the gas, 1×1 k-points and 510 eV", "whole_molecule": {"held_by": "no bond or hydrogen bond, going by distances", "shortest_distances_Å": {"its H to the face's N": 2.4}, "its_most_stretched_bond": "Ru–C, by 3%", "bader_charge_of_the_bound_molecule_e": -0.01, "binding_energy_eV": {"r²SCAN+rVV10": -1.03, "rev-vdW-DF2": -0.89, "optB88-vdW": -1.21, "HSE06-D3(BJ)": -1.17, "ωB97M-V": -1.18, "spread": "0.32 eV (31%)"}, "vibrations": "calculated", "desorption": {"log10_prefactor_per_second_at_250_C": 18.3, "log10_rate_constant_per_second": {"r²SCAN+rVV10": [7.3, 9.5, 10.9], "rev-vdW-DF2": [9.0, 10.8, 12.0], "optB88-vdW": [5.3, 7.8, 9.5], "HSE06-D3(BJ)": [5.7, 8.2, 9.8], "ωB97M-V": [5.6, 8.1, 9.7], "spread": [3.7, 3.0, 2.5]}}}, "fastest_reaction_by_r²SCAN+rVV10_at_250_C": {"equation": "N–H* + Ru(cymene)(chd) → N–Ru(cymene)(chd·H)*", "doubts": ["Some of these results are doubtful; see the notes after them."], "sort": "addition of the face's N–H to its chd ligand and its Ru", "lengths_at_its_top_Å": {"N–H, parting": 1.46, "H–C, forming": 2.49, "Ru–N, forming": 2.06}, "bader_charge_of_the_gas's_atoms_at_its_end_e": 0.48, "barrier_eV": {"r²SCAN+rVV10": 1.67, "rev-vdW-DF2": 1.58, "optB88-vdW": 1.49, "HSE06-D3(BJ)": 1.8, "ωB97M-V": 2.1, "spread": "0.61 eV (37%)"}, "top_eV": {"r²SCAN+rVV10": 0.63, "rev-vdW-DF2": 0.69, "optB88-vdW": 0.29, "HSE06-D3(BJ)": 0.64, "ωB97M-V": 0.93, "spread": "0.64 eV (102%)"}, "reaction_energy_eV": {"r²SCAN+rVV10": -0.18, "rev-vdW-DF2": -0.07, "optB88-vdW": -0.52, "HSE06-D3(BJ)": -0.24, "ωB97M-V": -0.03, "spread": "0.49 eV (272%)"}, "vibrations": "calculated", "log10_prefactor_per_second_at_250_C": 13.6, "notes_on_the_results": {"doubts": ["By r²SCAN+rVV10 at 250 °C its product mostly falls back, so its rate rests on the assumed further step, and would be higher if that is quicker.", "On its path the molecule comes near its periodic image, so the values include that contact."]}}, "other_reactions": [{"equation": "N–H* + Ru(cymene)(chd) → N–Ru(chd)(cymene·H)*", "doubts": ["Some of these results are doubtful; see the notes after them."], "r²SCAN+rVV10": {"top_eV": 0.73, "reaction_energy_eV": 0.37}, "notes_on_the_results": {"doubts": ["At 250 °C its product mostly falls back.", "Its saddle is very loose, or another motion's.", "On its path the molecule comes near its periodic image, so the values include that contact."]}}, {"equation": "Ru(cymene)(chd) → Ru(cymene)* + chd", "doubts": ["Some of these results are doubtful; see the notes after them."], "r²SCAN+rVV10": {"top_eV": 2.01, "the_same_with_the_product_settled_to_a_lower_form_which_the_rates_do_not_use_eV": 1.53}, "notes_on_the_results": {"doubts": ["Another proposed path, which might be lower, came to nothing in DFT."]}}]}, "SiO₂": {"cell": "1.45 nm², 101 atoms before the gas, 1×1 k-points and 540 eV", "whole_molecule": {"held_by": "no bond or hydrogen bond, going by distances", "shortest_distances_Å": {"its Ru to the face's H": 2.72}, "its_most_stretched_bond": "Ru–C, by 3%", "bader_charge_of_the_bound_molecule_e": 0.1, "binding_energy_eV": {"r²SCAN+rVV10": -1.28, "rev-vdW-DF2": -1.12, "optB88-vdW": -1.56, "HSE06-D3(BJ)": -1.37, "ωB97M-V": -1.41, "spread": "0.44 eV (34%)"}, "vibrations": "calculated", "desorption": {"log10_prefactor_per_second_at_250_C": 19.0, "log10_rate_constant_per_second": {"r²SCAN+rVV10": [5.4, 8.0, 9.8], "rev-vdW-DF2": [7.2, 9.5, 11.0], "optB88-vdW": [2.0, 5.2, 7.4], "HSE06-D3(BJ)": [4.3, 7.1, 9.0], "ωB97M-V": [3.8, 6.8, 8.7], "spread": [5.2, 4.3, 3.6]}}}, "fastest_reaction_by_r²SCAN+rVV10_at_250_C": {"equation": "O–H* + Ru(cymene)(chd) → O–Ru(cymene)(chd·H)*", "doubts": ["Some of these results are doubtful; see the notes after them."], "sort": "addition of the face's O–H to its chd ligand and its Ru", "lengths_at_its_top_Å": {"O–H, parting": 2.16, "H–C, forming": 1.1, "Ru–O, forming": 3.05}, "bader_charge_of_the_gas's_atoms_at_its_end_e": 0.79, "barrier_eV": {"r²SCAN+rVV10": 0.64, "rev-vdW-DF2": 0.65, "optB88-vdW": 0.58, "HSE06-D3(BJ)": 0.71, "ωB97M-V": 0.65, "spread": "0.13 eV (20%)"}, "top_eV": {"r²SCAN+rVV10": -0.63, "rev-vdW-DF2": -0.48, "optB88-vdW": -0.99, "HSE06-D3(BJ)": -0.66, "ωB97M-V": -0.75, "spread": "0.51 eV (81%)"}, "reaction_energy_eV": {"r²SCAN+rVV10": -1.26, "rev-vdW-DF2": -1.03, "optB88-vdW": -1.51, "HSE06-D3(BJ)": -1.16, "ωB97M-V": -1.32, "spread": "0.48 eV (38%)"}, "vibrations": "calculated", "log10_prefactor_per_second_at_250_C": 12.0, "notes_on_the_results": {"doubts": ["By r²SCAN+rVV10 at 250 °C its product mostly falls back, so its rate rests on the assumed further step, and would be higher if that is quicker.", "Its saddle is very loose, or another motion's."]}}, "other_reactions": [{"equation": "O–H* + Ru(cymene)(chd) → O–Ru(chd)(cymene·H)*", "doubts": ["Some of these results are doubtful; see the notes after them."], "r²SCAN+rVV10": {"top_eV": 0.29, "reaction_energy_eV": -0.98}, "notes_on_the_results": {"doubts": ["At 250 °C its product mostly falls back.", "A path with a saddle 0.20 eV lower was passed over, for its poorer product or its other stages.", "Its reaction energy is that of a lower form of the product, to which no way was calculated."]}}, {"equation": "Ru(cymene)(chd) → Ru(cymene)* + chd, with further changes of bonds", "doubts": ["Some of these results are doubtful; see the notes after them."], "notes_on_the_results": {"doubts": ["Its saddle is very loose, or another motion's.", "Bonds other than its own changed too, and the energies include that."]}}]}}, "co_reactant_on_what_the_precursor_leaves_at_250_C": {"Si₃N₄": {"the_fragment": "It's the product of N–H* + Ru(cymene)(chd) → N–Ru(cymene)(chd·H)*. The fragment is taken as given. By r²SCAN+rVV10 at 250 °C and 10 Pa it forms at 10^-6.7 s⁻¹ for each site, and falls back at 10^7.0 s⁻¹. ·H₂ marks a ligand that has taken up two hydrogens. An atom that is called the face's may be the fragment's.", "cell": "1.16 nm², 144 atoms before the gas, 1×1 k-points and 510 eV", "whole_molecule": {"held_by": "no bond or hydrogen bond, going by distances", "shortest_distances_Å": {"its H to the face's N": 2.53}, "bader_charge_of_the_bound_molecule_e": -0.01, "binding_energy_eV": {"r²SCAN+rVV10": -0.11, "rev-vdW-DF2": -0.1, "optB88-vdW": -0.14, "HSE06-D3(BJ)": -0.14, "ωB97M-V": -0.14, "spread": "0.04 eV (36%)"}, "vibrations": "calculated", "desorption": {"log10_rate_constant_per_second": {"r²SCAN+rVV10": ["at once", "at once", "at once"], "rev-vdW-DF2": ["at once", "at once", "at once"], "optB88-vdW": ["at once", "at once", "at once"], "HSE06-D3(BJ)": ["at once", "at once", "at once"], "ωB97M-V": ["at once", "at once", "at once"]}}}, "fastest_reaction_by_r²SCAN+rVV10_at_250_C": {"equation": "Ru(cymene)(chd·H)* + H₂ → Ru(chd·H)(H₂)* + cymene, with the co-reactant's H–H bond parted", "doubts": ["Its top is the highest structure on the lowest way through all that DFT's search calculated, and may be no true saddle.", "Some of these results are doubtful; see the notes after them."], "sort": "displacement of the fragment's cymene", "lengths_at_its_top_Å": {"Ru–C, parting": 2.16, "Ru–H, forming": 2.34}, "barrier_eV": {"r²SCAN+rVV10": 0.49, "rev-vdW-DF2": 0.55, "optB88-vdW": 0.54, "HSE06-D3(BJ)": 0.56, "ωB97M-V": 0.52, "spread": "0.07 eV (14%)"}, "desorption_barrier_of_the_by_product_eV": {"r²SCAN+rVV10": 0.79, "rev-vdW-DF2": 0.74, "optB88-vdW": 1.04, "HSE06-D3(BJ)": 0.89, "ωB97M-V": 0.89, "spread": "0.30 eV (38%)"}, "vibrations": "calculated and estimated", "log10_prefactor_per_second_at_250_C": 12.3, "notes_on_the_results": {"doubts": ["An approximate top stands in for its transition state, so its rate is rough.", "A stretch of that way, between two like minima, has no located saddle, and a higher one may lie there.", "Bonds changed as its surface was relaxed, so that may differ from its description.", "On its path the molecule comes near its periodic image, so the values include that contact."]}}, "other_reactions": [{"equation": "Ru(cymene)(chd·H)* + H₂ → RuH(cymene)* + chd·H₂", "doubts": ["Some of these results are doubtful; see the notes after them."], "r²SCAN+rVV10": {"the_same_with_the_product_settled_to_a_lower_form_which_the_rates_do_not_use_eV": 0.07}, "notes_on_the_results": {"doubts": ["No path was found.", "Bonds changed as its surface was relaxed, so that may differ from its description."]}}, {"equation": "Ru(cymene)(chd·H)* + H₂ → RuH(cymene)(chd·H)* + H*, with that H on an atom that held the fragment, and then RuC₁₆H₂₄ leaves to the gas", "doubts": ["Some of these results are doubtful; see the notes after them."], "notes_on_the_results": {"doubts": ["Bonds changed as its surface was relaxed, so that may differ from its description.", "Its by-product was taken away and the rest relaxed. A short scan of any bond that held it met nothing harder than the reaction itself, but no saddle was searched for, so the rate is an upper limit."]}}]}}, "comparison": {"about": "These are calculated steps on ideal slabs, and no forecast of whether or where a film grows, even where the methods agree. A rule that we built on such steps called 22 of 50 published cases of selective deposition rightly (44%), where always saying “no selectivity” gets 25. What follows comes from the same states as the rates above. The precursor's uptake is how often an empty site gains it for at least a second. Where the bound molecule stays that long, every collision is assumed to count, less any that a calculated saddle before that state turns back. Otherwise it's the collisions times the chance of its likeliest reaction that leaves its central atom there. It has a range where a product can fall back or carry that atom off, or where the whole molecule, if it ignored its neighbours, would fill most sites but leaves within a second, as the further step that uses that state up takes a second or no time. Where r²SCAN+rVV10 has a by-product leave within that second, its calculated exit is the further step, and gives no range.", "log10_of_the_precursor's_uptake_on_Si₃N₄_over_that_on_SiO₂": {"r²SCAN+rVV10": ["-16.3 to -5.1", "-15.5 to -1.2", "-14.9 to -0.4"], "rev-vdW-DF2": ["-15.7 to -3.1", "-15.0 to -0.3", "-14.5 to -0.1"], "optB88-vdW": ["-13.4 to -4.0", "-14.5 to -0.9", "-14.7 to -0.6"], "HSE06-D3(BJ)": ["-15.8 to -4.1", "-15.1 to -0.4", "-14.6 to 0.4"], "ωB97M-V": ["-19.4 to -9.1", "-18.1 to -4.4", "-17.1 to -1.2"], "spread": [6.0, 4.1, 2.6]}, "at_250_C": "By r²SCAN+rVV10, on Si₃N₄ the precursor is taken up by reacting (N–H* + Ru(cymene)(chd) → N–Ru(cymene)(chd·H)*), at under 10^-10 s⁻¹, or at about 10^-7 s⁻¹ if that product, which can fall back, is used up at once. On Si₃N₄ that reaction may have an easier way than the one that is given, so the rate may be too low. On SiO₂ the precursor is taken up by reacting (O–H* + Ru(cymene)(chd) → O–Ru(cymene)(chd·H)*), at about 10^-5 s⁻¹, or at about 10^2 s⁻¹ if that product, which can fall back, is used up at once. On SiO₂ that reaction may have an easier way than the one that is given, so the rate may be too low. Its calculated uptake is at least tenfold faster on SiO₂ by r²SCAN+rVV10 and ωB97M-V, but left undecided between the two by rev-vdW-DF2, optB88-vdW and HSE06-D3(BJ)."}, "run_times": {"about": "Measured hours of all the calculations that this pair draws on, most of which other records share. A card is a GPU.", "programs": ["dft", "dft", "PET-MAD-S 1.6.0", "dft-python", "simple-dftd3 1.7"], "r²SCAN+rVV10": {"core_hours": 1128.6}, "rev-vdW-DF2": {"core_hours": 26.85}, "optB88-vdW": {"core_hours": 28.1}, "HSE06-D3(BJ)": {"core_hours": 88.29, "card_hours": 0.09}, "ωB97M-V": {"core_hours": 396.02, "card_hours": 0.21}, "searches, and other runs": {"core_hours": 478.0, "card_hours": 0.56}}}